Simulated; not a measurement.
{"formula": "Rb4Ge(P2Se6)2", "space_group": "Pca2_1", "property": "relaxed structure and ground state", "method": {"name": "r²SCAN+D4", "program": "dft", "in_general": "The crystal is relaxed with density functional theory in a plane-wave PAW code, using r²SCAN+D4, with spin. That is r²SCAN, a meta-GGA functional, with the D4 correction for dispersion forces. DFT starts from a learned potential's guess (PET-MAD or PET-OMat) where that lies near the starting structure, and from the starting structure too where the guess goes far. A few collinear magnetic orders are tried wherever a moment survives, and the relaxation keeps the starting symmetry unless such an order lowers it. All this is at 0 K, for perfectly ordered crystals, without zero-point energy, spin–orbit coupling or a Hubbard U. D4 adds an attraction between pairs of atoms, whose strength goes by their elements, their numbers of neighbours and their estimated charges, and a term for triples. For many elements the pairs' strength can change abruptly with the number of neighbours, which put steps of up to 40 meV per atom in the energies of their measured crystals as we scaled the cells. Such steps turned up with Be, Na, Mg, K, Ca, Cr, Mn, Fe, Co, Ni, Rb, Sr, Tc, Ru, Pd, In, Sn, Cs, Ba, Eu, Re, Os, Tl and Pb, though seldom with some of them. Smaller ones, of up to about 7 meV per atom, also turned up with some of the other elements, most often Mo and W."}, "notes": ["The dispersion term of r²SCAN+D4 can change abruptly with an atom's number of neighbours. As we scaled measured crystals' cells, this put steps of up to 11 meV per atom in the energies of some with Rb. We didn't check this crystal or its elements' references for such a step. One could make its cell and energy wrong."], "values": {"volume_Å3_per_atom": 30.45, "density_g_per_cm3": 3.86, "formation_energy_eV_per_atom": -0.648, "band_gap_eV": 1.75, "least_direct_gap_eV": 1.75, "magnetic_order": "none"}, "structure": {"cell": {"a": 14.243, "b": 7.358, "c": 24.406}, "sites": [["Rb", "4a", 0.0296, 0.2049, 0], ["Rb", "4a", 0.1229, 0.3157, 0.4002], ["Rb", "4a", 0.1643, 0.6979, 0.127], ["Rb", "4a", 0.1771, 0.6836, 0.7737], ["Ge", "4a", 0.081, 0.1536, 0.6934], ["P", "4a", 0.0496, 0.7527, 0.3055], ["P", "4a", 0.0959, 0.1921, 0.8413], ["P", "4a", 0.1076, 0.3591, 0.5616], ["P", "4a", 0.212, 0.1305, 0.5759], ["Se", "4a", 0.0147, 0.7326, 0.0187], ["Se", "4a", 0.0554, 0.966, 0.2362], ["Se", "4a", 0.0602, 0.4879, 0.2686], ["Se", "4a", 0.0676, 0.4436, 0.6499], ["Se", "4a", 0.0934, 0.9347, 0.8809], ["Se", "4a", 0.1156, 0.932, 0.626], ["Se", "4a", 0.1331, 0.426, 0.8887], ["Se", "4a", 0.1495, 0.8212, 0.3668], ["Se", "4a", 0.1755, 0.2169, 0.1281], ["Se", "4a", 0.1835, 0.5798, 0.5255], ["Se", "4a", 0.1941, 0.1896, 0.7642], ["Se", "4a", 0.244, 0.0161, 0.4984]], "relaxed_in": "r²SCAN+D4", "starting_structure": "a measured one from the Crystallography Open Database", "before_relaxation": {"space_group": "Pca2_1", "cell": {"a": 14.188, "b": 7.357, "c": 24.291}, "sites": [["Rb", "4a", 0.0294, 0.2111, 0], ["Rb", "4a", 0.1237, 0.3074, 0.3995], ["Rb", "4a", 0.1662, 0.6952, 0.1264], ["Rb", "4a", 0.1766, 0.6883, 0.7736], ["Ge", "4a", 0.08, 0.1574, 0.6939], ["P", "4a", 0.0488, 0.7488, 0.3057], ["P", "4a", 0.096, 0.1982, 0.841], ["P", "4a", 0.108, 0.3542, 0.5614], ["P", "4a", 0.2109, 0.1284, 0.5774], ["Se", "4a", 0.0144, 0.7388, 0.0187], ["Se", "4a", 0.0558, 0.9624, 0.2372], ["Se", "4a", 0.0603, 0.4869, 0.2678], ["Se", "4a", 0.0669, 0.4436, 0.649], ["Se", "4a", 0.0948, 0.941, 0.881], ["Se", "4a", 0.1139, 0.9334, 0.6271], ["Se", "4a", 0.1322, 0.4314, 0.8887], ["Se", "4a", 0.1488, 0.8162, 0.3677], ["Se", "4a", 0.1784, 0.2152, 0.1311], ["Se", "4a", 0.1843, 0.5721, 0.5247], ["Se", "4a", 0.1934, 0.1947, 0.7644], ["Se", "4a", 0.2451, 0.0124, 0.5003]]}}, "measured": ["The calculation began from the structure of COD 4119042 (Morris et al., Journal of the American Chemical Society, 2012, doi:10.1021/ja309386e)."], "notes_on_the_results": {"notes": ["Relaxed Rb₄Ge(P₂Se₆)₂: space group Pca2_1, 84 atoms in the primitive cell, 30.45 Å³ per atom, 3.86 g/cm³", "Neighbours: Rb1 has 10 Se at 3.48 to 4.22 Å [1 more Se at 4.69 Å]. Rb2 has 9 Se at 3.51 to 4.12 Å [1 more Se at 4.32 Å]. Rb3 has 9 Se at 3.40 to 4.13 Å and 1 Ge at 4.00 Å [1 more Se at 4.29 Å]. Rb4 has 10 Se at 3.42 to 4.30 Å, 1 Ge at 4.20 Å and 1 Rb at 4.23 Å [1 more Se at 4.43 Å]. Ge has 4 Se (1 at 2.37, 2 at 2.38 and 1 at 2.39 Å) [GeSe₄ tetrahedron, angles 103 to 117°]. P1, P2, P3 and P4 have 3 Se at 2.12 to 2.35 Å and 1 P at 2.27 to 2.29 Å. Se1 and Se8 have 1 P at 2.13 to 2.14 Å and 4 Rb at 3.40 to 4.14 Å. Se2 has 1 P at 2.31 Å, 1 Ge at 2.38 Å (P–Se–Ge 92°) and 2 Rb at 3.66 and 4.30 Å. Se3 has 1 P at 2.15 Å and 4 Rb at 3.57 to 4.07 Å. Se4 and Se11 have 1 P at 2.31 to 2.34 Å, 1 Ge at 2.38 to 2.39 Å (P–Se–Ge 99 to 100°) and 2 Rb at 3.51 to 3.83 Å. Se5, Se9 and Se10 have 1 P at 2.13 to 2.14 Å and 3 Rb at 3.40 to 3.82 Å. Se6 has 1 P at 2.35 Å, 1 Ge at 2.37 Å (P–Se–Ge 93°) and 3 Rb (1 at 3.58, 1 at 3.84 and 1 at 4.14 Å). Se7 has 1 P at 2.14 Å and 4 Rb (3 at 3.45 to 3.58 and 1 at 4.12 Å). Se12 has 1 P at 2.12 Å and 4 Rb (2 at 3.51 to 3.68 and 2 at 4.13 to 4.22 Å). The shortest Rb–P distance is 3.85 Å.", "DFT ends in this structure both from the starting structure and from a learned potential's guess.", "Formation energy: −0.648 eV per atom, from bcc Rb (space group Im-3m), Ge (space group Fd-3m), black P (space group Cmce; measured enthalpies usually start from red P or else from white P, which lies higher) and trigonal Se (space group P3_121).", "Magnetism: no moments survive from a start with parallel spins.", "Band gap (r²SCAN+D4): 1.75 eV, direct, at a point near k = (0, 0.25, 0). The valence bands are as high at Γ, to within 0.01 eV. Here k is in the reciprocal axes of the conventional cell."]}, "run_times": {"this_calculation": ["The learned potential PET-MAD, first guess at the structure, which DFT may not use (84 atoms): 20 s on 4 vCPUs (AMD EPYC).", "r²SCAN+D4 single point, 3 runs (84 atoms): from 74 s (16 k-points) to 2.4 min (6 k-points, spin-polarised) on 16 vCPUs, summing to 5.4 min.", "r²SCAN+D4 relaxation, 2 runs (84 atoms): 74 s (4 k-points, 6 steps) and 2.2 min (6 k-points, 8 steps) on 16 vCPUs (AMD EPYC).", "r²SCAN+D4 single point with band energies, 3 runs (84 atoms, 6 k-points): from 2.6 min (bands at 20 k-points) to 5.2 min (bands at 49 k-points) on 16 vCPUs (AMD EPYC), summing to 11 min.", "Together these used 5.3 vCPU-hours."]}}